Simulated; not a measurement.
{"material": "amorphous Al₄₆K₂₅Si₁₆Sr₁₃ oxide", "nominal_atomic_percent": {"Al": 20.31, "K": 11.04, "O": 55.85, "Si": 7.06, "Sr": 5.74}, "how_its_cells_were_made": "The learned potential PET-MAD-S 1.6 cooled 6 melts of about 101 atoms (starting temperature 3500 to 4200 K) at 77 to 91 K/ps, with its pressure corrected to DFT's, to 45% of their starting temperature, and then to 300 K in a few ps. VASP, in r²SCAN+rVV10 without spin, then relaxed each glass's atoms and volume at 0 K. Springs kept the hot anions from pairing. So fast a quench leaves more disorder than a real glass has, and the composition may really crystallise or unmix.", "cell": "Number 3 of 6. One cell's values scatter about the glass's.", "atoms_in_the_cell": {"Al": 20, "K": 12, "O": 56, "Si": 7, "Sr": 6}, "structure": {"method": "A learned potential's quench, last relaxed in r²SCAN+rVV10 by our DFT code.", "cubic_cell_side_angstrom": 11.535, "positions_angstrom": {"Al": [[5.75, 11.05, 2.88], [9.95, 1.54, 6.06], [0.45, 4.5, 0.11], [5.7, 1.56, 9.48], [10.65, 2.84, 10.13], [9.56, 0.32, 8.86], [7.1, 0.39, 7.01], [1.32, 2.44, 6.35], [3.29, 3.02, 11.13], [2.74, 1.34, 8.68], [1.19, 0.96, 11.5], [5.71, 2.85, 3.04], [7.73, 1.08, 4.15], [3.66, 0.63, 1.91], [1.13, 4.39, 4.67], [1.26, 10.68, 8.32], [4.78, 6.7, 7.07], [1.88, 8.2, 8.04], [1.15, 10.2, 2.19], [3.97, 5.46, 4.46]], "K": [[9.34, 9.71, 2.81], [5.19, 6.78, 10.27], [9.11, 3.06, 1.51], [4.72, 2.58, 5.9], [3.86, 10.01, 10.71], [2.95, 5.95, 1.63], [6.71, 5.94, 2.42], [8.46, 4.86, 4.98], [10.41, 10.18, 6.01], [7.6, 4.01, 8.44], [7.61, 0.69, 0.33], [0.21, 1.58, 3.04]], "O": [[6.02, 11.45, 10.03], [0.59, 6.35, 0.19], [4.54, 4.16, 0.02], [1.66, 0.58, 9.85], [11.41, 3.3, 8.61], [1.64, 9.28, 9.41], [8.6, 10.69, 9.83], [6.23, 1.66, 7.85], [8.91, 0.63, 7.22], [6.45, 3.12, 1.46], [2.68, 0.0, 7.6], [4.7, 6.93, 3.71], [6.95, 10.37, 7.83], [9.3, 5.48, 2.27], [6.15, 6.21, 8.0], [4.86, 11.03, 1.35], [11.07, 11.04, 8.57], [2.78, 1.67, 0.69], [5.5, 9.54, 3.75], [6.69, 8.8, 9.92], [0.13, 2.34, 11.49], [9.66, 3.2, 6.55], [2.22, 5.63, 4.21], [4.12, 5.32, 6.19], [6.73, 0.35, 5.36], [4.82, 1.28, 3.14], [5.44, 7.96, 5.97], [3.15, 8.74, 4.8], [9.45, 1.09, 4.47], [1.42, 8.62, 1.37], [7.0, 5.2, 11.4], [7.42, 0.02, 2.76], [10.38, 4.41, 10.85], [2.4, 11.32, 2.73], [0.02, 6.84, 2.71], [7.17, 2.74, 3.99], [2.51, 2.66, 7.58], [0.12, 1.21, 6.23], [0.21, 4.3, 1.87], [0.3, 9.9, 3.69], [0.63, 4.21, 6.45], [1.99, 4.14, 10.79], [6.52, 2.74, 10.45], [9.39, 1.74, 9.82], [10.02, 5.43, 7.71], [1.83, 2.79, 4.72], [3.99, 2.03, 9.76], [4.74, 4.2, 3.53], [0.46, 11.17, 0.83], [3.37, 7.25, 8.06], [0.66, 6.89, 7.84], [9.84, 7.65, 9.06], [1.25, 9.42, 6.89], [11.01, 4.82, 4.25], [10.01, 7.67, 6.38], [10.33, 8.21, 0.82]], "Si": [[7.03, 10.28, 9.47], [10.77, 4.05, 7.34], [10.83, 5.35, 2.73], [4.69, 8.36, 4.54], [0.21, 7.55, 1.22], [6.15, 3.85, 0.05], [10.55, 7.02, 7.75]], "Sr": [[7.56, 8.02, 7.54], [9.12, 6.39, 11.14], [2.32, 10.9, 5.19], [2.25, 4.96, 8.34], [0.93, 7.78, 4.86], [10.95, 9.51, 10.46]]}}, "density": {"method": "The volume that VASP's r²SCAN+rVV10 gave after the learned potential's quench.", "known_error": "It was 4% from the measured density (root mean square) in 45 oxide glasses and dense films.", "g_per_cm3": 2.84}, "thermal_conductivity": {"method": "Calculated by the harmonic theory of Allen and Feldman, in r²SCAN+rVV10 without spin, by our plane-wave PAW DFT code. That relaxed the cell's atoms again at its volume, to 0.003 eV/Å, and found its force constants by perturbation theory, at 500 eV and Γ. They were interpolated to 4×4×4 wavevectors, with the long-ranged forces of the Born charges. A mode's diffusivity sums its couplings to the others by the heat flux, and we gave that sum's delta function a Gaussian's standard deviation of 1.2 meV, which is four spacings of the lower half of the modes. The modes have Bose–Einstein statistics, and the structure is frozen at every temperature. Anharmonicity, the long free paths of sound waves, any electrons' heat and a film's interfaces are left out.", "known_error": "It usually reads low, and it failed its check on films. For about 55 bulk oxide glasses at room temperature, it gave a median 0.8 of the measured value, and 0.65 to 1.1 for eight in ten. About a quarter of those were measured as diffusivities, which we multiplied by our own heat capacities. For 19 oxide and nitride films the median was 0.8 too, but that range was 0.5 to 1.6, and it predicted the changes between one laboratory's films no better than assuming none. In–Zn and In–Ga–Zn oxides read 0.45 to 0.75, and no oxide of Hf or Zr could be checked. Other temperatures are nearly unchecked, and the cold values can be much lower still, as Si₃N₄'s was at 100 K.", "at_300_k_w_per_m_k": 0.682, "along_x_y_and_z_at_300_k_w_per_m_k": [0.617, 0.766, 0.663], "by_temperature_w_per_m_k": {"100 K": 0.39, "150 K": 0.509, "200 K": 0.587, "250 K": 0.642, "300 K": 0.682, "400 K": 0.733, "500 K": 0.764, "600 K": 0.782}}, "dielectric_response": {"method": "Perturbation theory in r²SCAN+rVV10 by our DFT code, on a shifted 2×2×2 mesh, with the ions' part from the harmonic modes at Γ. One soft mode can dominate that part in a cell.", "known_error": "These weren't themselves checked against measurements. In 356 oxide cells both constants were a median 2% above those of a method in VASP, whose static constant erred by about 25% against measured oxides. That one was 1.6 to 1.8 times too high for five of nine films with much La or Zr, and only 0.4 to 0.6 of the four highest measured constants, those of Nb₂O₅, SrTa₂O₆, LaLuO₃ and a bismuth borate.", "electronic_dielectric_constant": 2.49, "static_dielectric_constant": 7.36, "mean_born_charges_e": {"Al": 2.47, "K": 1.17, "O": -1.74, "Si": 2.87, "Sr": 2.35}}, "run_times": ["r²SCAN+rVV10 relaxation, perturbation theory with a field and Allen–Feldman sums in our DFT code (101 atoms): 488 s on 16 vCPUs (AMD EPYC)."]}